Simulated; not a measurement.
{"formula": "CuIn2", "space_group": "C2/c", "property": "orbital make-up of the electronic states", "method": {"name": "r²SCAN, with Löwdin's projections of the states", "program": "our DFT code", "known_error": "In our tests on 61 crystals, our DFT code and VASP agreed within 0.05 eV on a centre and 1 point on a share nine times in ten, but another choice of orbitals often changes a share by 10 to 60% of itself, and typically moves a centre by 0.1 eV, or by 0.3 for an early metal's d and 0.7 for a metal's p."}, "notes": ["Our DFT code projects the states on free atoms' orbitals, made orthogonal by Löwdin's method, and our own script averages over energy, so counts and shares are approximate.", "A shell's centre is the mean energy of the middle 80% of its filled states, over all its element's atoms, and its marks are the means around their 10% and 90% points. Its count includes its share of the bonds, so a formally empty shell has one too.", "Energies are from the Fermi level, and states are counted down to −12 eV, or −17 for In 5s and In 5p. A shell may have gaps between its marks, so its centre is a mean and needn't be a level. Weight in a distant band can pull a mark far out, and the centre too.", "Densities of states are of both spins, and are converged to about 5%, except beside narrow peaks and in dips. Those at the Fermi level are averaged over about 0.1 eV, so beside a steep edge they take in its tail.", "The rest of the states lies in shells that aren't named, such as most elements' outer s, or in no orbital, as between the atoms. Most metals' empty p shells aren't projected on, so their neighbours' counts and shares take in part of that weight.", "These states are calculated without spin–orbit coupling, which would split In 5p."], "values": {"filled_shells": {"Cu 3d": {"electrons_per_atom": 9.7, "centre_eV": -3.41, "lower_mark_eV": -4.3, "upper_mark_eV": -2.6}, "In 5s": {"electrons_per_atom": 1.2, "centre_eV": -5.04, "lower_mark_eV": -9.0, "upper_mark_eV": -1.1}, "In 5p": {"electrons_per_atom": 2.0, "centre_eV": -3.72, "lower_mark_eV": -8.1, "upper_mark_eV": -0.6}}, "states_at_the_fermi_level_per_eV_per_atom": 0.34, "mean_states_per_eV_per_atom_in_ranges_from_the_fermi_level": {"−1.5 to 0 eV": 0.38, "−0.3 to 0 eV": 0.38, "0 to 0.3 eV": 0.31, "0 to 1.5 eV": 0.31}, "shares_at_the_fermi_level_percent": {"In 5p": 63, "In 5s": 19, "Cu 3d": 8, "the rest": 10}, "states_at_the_fermi_level_per_eV_per_atom_of_its_element": {"Cu 3d": 0.082, "In 5s": 0.098, "In 5p": 0.33}}, "structure": {"cell": {"a": 8.448, "b": 6.63, "c": 5.343, "beta": 128.41}, "sites": [["Cu", "4e", 0, 0.0001, 0.25], ["In", "8f", 0.1628, 0.3371, 0.1639]], "relaxed_in": "r²SCAN", "starting_structure": "a calculated one from the Alexandria database"}, "ground_state": {"method": "r²SCAN", "program": "our DFT code", "energy_above_hull_meV_per_atom": 56, "magnetic_order": "none"}, "notes_on_the_results": {"notes": ["Within 1.5 eV of the Fermi level the density of states, per eV and atom and averaged over about 0.1 eV, is highest (0.42) at −0.55 eV. Within 1.5 eV of the Fermi level it is lowest (0.26) at +0.40 eV.", "The remaining notes are on the crystal's structure and ground state.", "The crystal's structure is within 0.1 Å of space group I4/mcm.", "The crystal lies 56 meV per atom above another structure of this formula, one built by analogy with a form of AuIn₂, in space group Fm-3m."]}, "run_times": {"this_property": ["Our DFT code, r²SCAN single point with density of states (6 atoms, 576 k-points, 3,136-point k-mesh for the density of states): 47 s on 16 vCPUs (Intel Xeon)."]}}